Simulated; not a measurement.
{"formula": "C16H14Br2CuN2O4", "space_group": "C2/c", "property": "relaxed structure and formation energy", "method": {"name": "r²SCAN+rVV10", "program": "dft", "known_error": "On molecular and organic crystals with hydrogen in our tests, none with a Hubbard U, it put 14 formation energies 0.1 eV per atom below their measured enthalpies, and made volumes 5% too small, on average. Its competing phases and elements may have used any of our builds. Put on one zero, their energies agreed within 0.13 meV per atom in nine of ten, but about one magnetic run in fifty ended in another state."}, "notes": ["DFT took every step of the relaxation. No distortion of lower symmetry was looked for, except any that an order of spins or orbitals brings, so the crystal may be unstable against one.", "The hull is built from a list of measured and predicted phases of these elements, in the same method. Most of those were relaxed by a learned potential and then loosely by DFT, which in a few left the potential's cell as it was.", "In our tests the cohesive energies of 22 transition metals missed by 0.4 eV per atom on average, and a compound carries its elements' errors in proportion.", "The formation energy leaves out zero-point energy, which matters with so much hydrogen.", "The cohesive energy is relative to free atoms, and not to free molecules.", "An organic compound can lie far above the hull and still keep, since its bonds change only over high barriers.", "The groups are judged by their atoms' distances, and leave out bonds to metals.", "A label such as H1 counts that element's sites, in the structure's order.", "The formation energy is relative to N₂ molecules, H₂ molecules, fcc Cu, graphite, O₂ molecules and solid Br₂.", "Our list of phases has no other structure of this formula, so none was compared.", "r²SCAN binds monovalent Cu in oxides too weakly against divalent Cu and the metal, by about 0.1 eV for each Cu atom in our test against measurement. So it makes Cu₂O unstable against CuO and Cu, though the real one is stable.", "Without a U, the gap in r²SCAN+rVV10 of a compound with moments on an open d shell can be several times too narrow.", "r²SCAN+rVV10 can choose the wrong magnetic order, or give one to a crystal that really has none."], "caution": "Some of these results are doubtful; see the notes after them.", "values": {"formation_energy_eV_per_atom": -0.092, "energy_above_hull_meV_per_atom": 392, "cohesive_energy_eV_per_atom": 4.81, "band_gap_eV": 1.26, "gap_is_direct": true, "least_direct_gap_eV": 1.26, "density_g_per_cm3": 2.17, "volume_Å3_per_atom": 10.24, "magnetic_order": "ferromagnetic", "kind_of_order_is_decided_in_this_method": false, "net_moment_μB_per_formula_unit": 1.0, "covalent_groups_of_non_metals_per_formula_unit": {"C8H7BrNO2": 2}, "dimensions_of_bonding": 0, "is_polar": false, "nearest_neighbours_Å": {"H–C": 1.08, "N–C": 1.29, "C–O": 1.3, "C–C": 1.37, "N–O": 1.4, "C–Br": 1.9, "Cu–O": 1.92}, "neighbours": {"N": "1 C at 1.29 Å, 1 O at 1.40 Å (C–N–O 112°) and 1 Cu at 1.96 Å", "H1, H2, H3, H4, H5, H6 and H7": "1 C at 1.08 to 1.09 Å", "Cu": "2 O at 1.92 Å and 2 N at 1.96 Å [CuO₂N₂ square]", "C1": "3 H at 1.09 Å and 1 O at 1.43 Å", "C2": "1 H at 1.09 Å, 1 N at 1.29 Å and 1 C at 1.43 Å (N–C–C 124°)", "C3": "1 O at 1.30 Å and 2 C at 1.42 and 1.43 Å", "C4": "3 C (1 at 1.41 and 2 at 1.43 Å)", "C5, C6 and C7": "1 H at 1.08 to 1.09 Å and 2 C at 1.37 to 1.42 Å (C–C–C 120 to 122°)", "C8": "2 C at 1.37 and 1.40 Å (121° apart) and 1 Br at 1.90 Å", "O1": "1 N at 1.40 Å and 1 C at 1.43 Å (N–O–C 110°)", "O2": "1 C at 1.30 Å and 1 Cu at 1.92 Å (C–O–Cu 125°)", "Br": "1 C at 1.90 Å"}, "shortest_distances_of_other_pairs_Å": {"Cu–Cu": 3.74}, "lowest_mixture_of_other_formulas": [{"formula": "C", "share_of_atoms": 0.397}, {"formula": "NH4Br", "space_group": "P-43m", "share_of_atoms": 0.308, "formation_energy_eV_per_atom": -0.6, "structure_is_from": "the Materials Project"}, {"formula": "H2O", "space_group": "R-3", "share_of_atoms": 0.231, "formation_energy_eV_per_atom": -1.067, "structure_is_from": "the Materials Project"}, {"formula": "CO2", "space_group": "Pa-3", "share_of_atoms": 0.038, "formation_energy_eV_per_atom": -1.384, "structure_is_from": "the Materials Project"}, {"formula": "Cu", "share_of_atoms": 0.026}], "energy_above_that_mixture_meV_per_atom": 392}, "structure": {"cell": {"a": 22.742, "b": 3.739, "c": 20.885, "beta": 115.86}, "sites": [["N", "8f", 0.0515, 0.0575, 0.4458], ["H", "8f", 0.0032, 0.1882, 0.6904], ["H", "8f", 0.0516, 0.2119, 0.2158], ["H", "8f", 0.057, 0.0833, 0.6514], ["H", "8f", 0.1377, 0.142, 0.4411], ["H", "8f", 0.1531, 0.4517, 0.6837], ["H", "8f", 0.2419, 0.0439, 0.5324], ["H", "8f", 0.2274, 0.0077, 0.7742], ["Cu", "4a", 0, 0, 0], ["C", "8f", 0.0246, 0.0284, 0.1723], ["C", "8f", 0.1144, 0.0358, 0.4728], ["C", "8f", 0.128, 0.2837, 0.0837], ["C", "8f", 0.1546, 0.1149, 0.0409], ["C", "8f", 0.1727, 0.4192, 0.1506], ["C", "8f", 0.2226, 0.0883, 0.0654], ["C", "8f", 0.2394, 0.3876, 0.1742], ["C", "8f", 0.264, 0.2191, 0.1313], ["O", "8f", 0.0259, 0.2366, 0.3805], ["O", "8f", 0.0656, 0.3197, 0.0638], ["Br", "8f", 0.1444, 0.3518, 0.8343]], "relaxed_in": "r²SCAN+rVV10", "before_relaxation": {"source": "a measured one from the Crystallography Open Database", "space_group": "C2/c", "cell": {"a": 24.691, "b": 3.862, "c": 20.26, "beta": 117.45}, "sites": [["N", "8f", 0.0399, 0.0479, 0.4341], ["H", "8f", 0.0284, 0.2173, 0.6964], ["H", "8f", 0.0632, 0.1263, 0.2328], ["H", "8f", 0.0672, 0.0306, 0.6638], ["H", "8f", 0.113, 0.1044, 0.4253], ["H", "8f", 0.1566, 0.4816, 0.6768], ["H", "8f", 0.2153, 0.0372, 0.5174], ["H", "8f", 0.2418, 0.0577, 0.7894], ["Cu", "4a", 0, 0, 0], ["C", "8f", 0.0412, 0.0034, 0.1868], ["C", "8f", 0.0978, 0.0278, 0.4571], ["C", "8f", 0.1213, 0.2699, 0.0766], ["C", "8f", 0.1409, 0.1052, 0.0288], ["C", "8f", 0.1678, 0.4004, 0.1449], ["C", "8f", 0.2031, 0.0679, 0.0496], ["C", "8f", 0.2287, 0.3574, 0.1653], ["C", "8f", 0.246, 0.1861, 0.1175], ["O", "8f", 0.0114, 0.2006, 0.362], ["O", "8f", 0.0637, 0.3108, 0.0609], ["Br", "8f", 0.1694, 0.3918, 0.8514]]}}, "measured": ["Measured at 298 K: a = 24.691 Å, b = 3.862 Å, c = 20.260 Å and β = 117.45° (Chai et al., Acta Crystallographica E, 2009; COD 2224304). The relaxed volume is 6.8% smaller. In the measured cell, the relaxed fractional coordinates put the farthest atom 0.59 Å from its measured place."], "notes_on_the_results": {"notes": ["The lowest orders that were compared lie within 1 meV per magnetic atom of each other, so in this method the crystal would order only below about 10 K, if at all, unless other pairs of spins couple more strongly.", "The crystal's relaxation moved far from the starting structure.", "Its volume ends 7% smaller and its cell's a ends 8% shorter than in the measured structure from which it began. The calculation leaves out thermal and zero-point expansion.", "The strongest bonds, judged by their lengths, form separate CuC₁₆O₄N₂H₁₄Br₂ groups, and the shortest contact between those is H–H at 2.19 Å. Between atoms other than H it is Cu–O at 2.96 Å.", "Started from a learned potential's guess instead, DFT ends with 60 of the 78 atoms over 0.15 Å from the places that are given, by up to 0.53 Å for H, in a cell that is strained by up to 7%. That is 8 meV higher for all 78 atoms together.", "The magnetic order is undecided, since the lowest states are too close to rank with confidence.", "The band gap is direct, at the zone-boundary point k = (1, 0, 0). Both edges of the gap belong to the minority spin. The conduction bands are as low at Γ, to within 0.01 eV. Here k is in the reciprocal axes of the conventional cell."]}, "run_times": {"relaxation_and_ground_state": ["The learned potential PET-MAD, first guess at the structure, which DFT may not use (78 atoms): 50 s on 4 vCPUs (AMD EPYC).", "r²SCAN+rVV10 single point, 28 runs: from 5 s (78 atoms, 12 k-points, light settings) to 3.1 min (156 atoms, 24 k-points, spin-polarised, light settings) on 16 vCPUs, summing to 15 min.", "r²SCAN+rVV10 relaxation, 10 runs (78 atoms, spin-polarised): from 29 s (12 k-points, 2 steps) to 2.5 min (12 k-points, 18 steps) on 16 vCPUs (Intel Xeon), summing to 14 min.", "r²SCAN+rVV10 single point with band energies, 2 runs (78 atoms, 60 k-points, spin-polarised): 35 s (bands at 11 k-points) and 2.2 min (bands at 42 k-points) on 16 vCPUs.", "Together these used 8.8 vCPU-hours."]}}